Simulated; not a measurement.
{"formula": "CaSe", "space_group": "Fm-3m", "property": "the elastic constants, and the bulk, shear and Young's moduli", "method": {"name": "small strains, starting from the crystal as relaxed in MS2", "program": "VASP 6.6.1", "run_in": "MS2", "as_run": ["VASP strained the relaxed crystal, in MS2."], "in_general": "The cell is strained slightly along each independent direction, its atoms are relaxed, and the elastic constants are read from the stresses, in the ground state's own method and magnetic order. The moduli are Hill's means for a dense polycrystal at 0 K. They say how a perfect crystal gives at first, and nothing of when it yields or breaks. Our DFT code, VASP or ABINIT gives the forces and stresses, and our own scripts fit the constants to them. Outside our DFT code they also relax the atoms, and they correct VASP's stress for its cutoff."}, "notes": ["VASP strained the relaxed crystal, in MS2."], "values": {"bulk_modulus_in_GPa": 52, "shear_modulus_in_GPa": 36, "Young's_modulus_in_GPa": 87}, "structure": {"cell": {"a": 5.928}, "sites": [["Ca", "4a", 0, 0, 0], ["Se", "4b", 0.5, 0.5, 0.5]], "relaxed_in": "MS2", "starting_structure": "a measured one from the Crystallography Open Database"}, "notes_on_the_results": {"notes": ["Elastic constants in GPa (atoms relaxed under strains of about 1%): C₁₁ = 117, C₁₂ = 19.4, C₄₄ = 29.0.", "A polycrystal, by Hill's mean: bulk modulus 52.0 GPa, shear modulus 35.8 GPa, Young's modulus 87.4 GPa, Poisson's ratio 0.22."]}, "run_times": {"this_calculation": ["The learned potential PET-OMat, finite-difference Hessian to precondition DFT's relaxation, 2 runs (2 atoms): 1 s each on 4 vCPUs (AMD EPYC).", "VASP, MS2 relaxation in a fixed cell for the elastic constants, 2 runs (2 atoms, 7×7×7 k-mesh, 1 step): 28 to 31 s each on 4 vCPUs (AMD EPYC).", "Together these used 4.1 vCPU-minutes."]}}